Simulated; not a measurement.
{"material": "amorphous Si₆₈Ca₂₆B₆ oxynitride with 45% N", "nominal_atomic_percent": {"B": 2.5, "Ca": 10.85, "N": 26.22, "O": 32.04, "Si": 28.38}, "how_its_cells_were_made": "The learned potential PET-MAD-S 1.6 cooled 6 melts of about 101 atoms (starting temperature 3800 to 4400 K) at 100 to 120 K/ps, with its pressure corrected to DFT's, to 45% of their starting temperature, and then to 300 K in a few ps. VASP, in r²SCAN+rVV10 without spin, then relaxed each glass's atoms and volume at 0 K. Springs kept the hot anions from pairing. So fast a quench leaves more disorder than a real glass has, and the composition may really crystallise or unmix.", "caution": "Some of these results are doubtful; see the notes after them.", "cell": "Number 1 of 6. One cell's values scatter about the glass's.", "atoms_in_the_cell": {"B": 3, "Ca": 11, "N": 27, "O": 33, "Si": 29}, "structure": {"method": "A learned potential's quench, last relaxed in r²SCAN+rVV10 by our DFT code.", "cubic_cell_side_angstrom": 11.038, "positions_angstrom": {"B": [[8.91, 10.44, 10.41], [8.2, 5.06, 4.07], [3.66, 5.08, 7.44]], "Ca": [[7.95, 8.2, 8.86], [10.59, 6.81, 4.01], [9.04, 10.84, 2.63], [2.93, 5.93, 2.19], [2.53, 8.12, 6.88], [6.45, 0.61, 9.38], [3.2, 9.97, 1.25], [4.06, 4.15, 10.67], [6.54, 1.03, 5.33], [10.29, 2.13, 5.1], [10.54, 2.58, 9.3]], "N": [[0.51, 7.19, 10.95], [9.21, 1.85, 7.3], [10.76, 4.88, 9.27], [8.28, 2.85, 9.65], [0.83, 8.65, 5.13], [8.2, 3.24, 1.48], [4.32, 4.21, 8.19], [4.52, 10.72, 5.63], [1.67, 8.03, 2.35], [9.42, 4.76, 3.44], [8.08, 6.54, 0.35], [9.72, 0.2, 0.24], [7.27, 9.97, 4.24], [2.96, 5.79, 6.55], [6.44, 2.18, 7.69], [9.91, 8.32, 1.94], [7.02, 8.51, 1.93], [8.62, 10.59, 9.04], [3.21, 7.93, 9.61], [6.91, 4.38, 3.82], [8.29, 6.11, 5.17], [3.75, 1.76, 7.24], [8.09, 9.3, 10.95], [10.67, 10.42, 7.09], [4.84, 6.43, 0.58], [10.95, 4.3, 0.9], [0.94, 1.78, 7.13]], "O": [[6.56, 0.09, 1.11], [6.0, 2.31, 0.07], [10.91, 2.65, 2.63], [4.91, 9.64, 3.05], [10.41, 10.98, 4.44], [4.0, 0.93, 1.11], [2.47, 3.65, 1.52], [0.74, 0.32, 9.39], [3.35, 8.35, 4.64], [9.29, 6.68, 7.79], [7.06, 8.16, 6.47], [5.91, 2.12, 2.69], [2.28, 3.44, 5.44], [6.07, 7.48, 4.16], [0.97, 9.86, 0.57], [2.39, 10.46, 7.42], [6.43, 4.6, 10.66], [5.8, 5.71, 5.96], [2.52, 10.33, 3.57], [8.21, 1.92, 3.89], [5.15, 9.2, 0.0], [4.07, 4.95, 4.13], [10.64, 5.25, 6.52], [6.05, 7.18, 9.6], [9.36, 8.74, 5.49], [5.23, 3.21, 5.65], [1.01, 1.63, 0.48], [1.6, 5.67, 4.09], [7.95, 10.67, 6.61], [8.14, 4.3, 7.18], [2.05, 5.44, 10.36], [4.91, 10.54, 8.36], [1.0, 7.06, 8.3]], "Si": [[3.93, 9.91, 4.36], [7.34, 2.92, 2.96], [3.98, 0.02, 7.19], [2.34, 2.39, 6.64], [5.49, 1.34, 1.31], [6.6, 9.55, 0.69], [10.83, 5.96, 8.05], [1.89, 8.76, 3.85], [4.65, 7.67, 10.42], [7.4, 3.3, 10.95], [0.41, 8.33, 1.23], [0.32, 5.42, 10.74], [6.77, 6.89, 5.47], [5.52, 4.56, 4.82], [0.97, 0.19, 7.76], [0.29, 0.21, 10.99], [9.76, 3.84, 2.08], [6.35, 8.89, 3.38], [8.48, 7.98, 1.09], [10.68, 9.77, 5.47], [8.99, 5.52, 6.61], [7.89, 9.38, 5.64], [1.02, 3.0, 1.43], [2.65, 5.03, 5.07], [7.98, 2.82, 7.98], [1.84, 7.05, 9.82], [9.17, 0.19, 7.6], [5.04, 2.92, 7.3], [6.49, 6.19, 11.01]]}}, "density": {"method": "The volume that VASP's r²SCAN+rVV10 gave after the learned potential's quench.", "known_error": "It was 4% from the measured density (root mean square) in 45 oxide glasses and dense films.", "g_per_cm3": 2.71}, "thermal_conductivity": {"method": "Calculated by the harmonic theory of Allen and Feldman, in r²SCAN+rVV10 without spin, by our plane-wave PAW DFT code. That relaxed the cell's atoms again at its volume, to 0.003 eV/Å, and found its force constants by perturbation theory, at 500 eV and Γ. They were interpolated to 4×4×4 wavevectors, with the long-ranged forces of the Born charges. A mode's diffusivity sums its couplings to the others by the heat flux, and we gave that sum's delta function a Gaussian's standard deviation of 1.4 meV, which is four spacings of the lower half of the modes. The modes have Bose–Einstein statistics, and the structure is frozen at every temperature. Anharmonicity, the long free paths of sound waves, any electrons' heat and a film's interfaces are left out.", "known_error": "It usually reads low, and it failed its check on films. For about 55 bulk oxide glasses at room temperature, it gave a median 0.8 of the measured value, and 0.65 to 1.1 for eight in ten. About a quarter of those were measured as diffusivities, which we multiplied by our own heat capacities. For 19 oxide and nitride films the median was 0.8 too, but that range was 0.5 to 1.6, and it predicted the changes between one laboratory's films no better than assuming none. In–Zn and In–Ga–Zn oxides read 0.45 to 0.75, and no oxide of Hf or Zr could be checked. Other temperatures are nearly unchecked, and the cold values can be much lower still, as Si₃N₄'s was at 100 K.", "at_300_k_w_per_m_k": 0.872, "along_x_y_and_z_at_300_k_w_per_m_k": [0.945, 0.86, 0.811], "by_temperature_w_per_m_k": {"100 K": 0.426, "150 K": 0.6, "200 K": 0.72, "250 K": 0.807, "300 K": 0.872, "400 K": 0.959, "500 K": 1.01, "600 K": 1.05}}, "dielectric_response": {"method": "Perturbation theory in r²SCAN+rVV10 by our DFT code, on a shifted 2×2×2 mesh, with the ions' part from the harmonic modes at Γ. One soft mode can dominate that part in a cell.", "known_error": "These weren't themselves checked against measurements. In 356 oxide cells both constants were a median 2% above those of a method in VASP, whose static constant erred by about 25% against measured oxides. That one was 1.6 to 1.8 times too high for five of nine films with much La or Zr, and only 0.4 to 0.6 of the four highest measured constants, those of Nb₂O₅, SrTa₂O₆, LaLuO₃ and a bismuth borate.", "electronic_dielectric_constant": 3.1, "static_dielectric_constant": 8.35, "mean_born_charges_e": {"B": 1.7, "Ca": 2.41, "N": -2.17, "O": -1.86, "Si": 3.05}}, "notes_on_the_results": {"caution": ["In this cell, as last relaxed in r²SCAN+rVV10 by our DFT code, boron has only two neighbours within 2 Å at 1 of 3 sites. The learned potential's fast quench often leaves such atoms, which a real glass needn't have. In r²SCAN+rVV10, cells with them typically have a harmonic mode at 1,800 to 2,100 cm⁻¹, which cells without them lack."]}, "run_times": ["r²SCAN+rVV10 relaxation, perturbation theory with a field and Allen–Feldman sums in our DFT code (103 atoms): 450 s on 16 vCPUs (AMD EPYC)."]}